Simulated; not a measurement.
{"formula": "La8As3Te4S", "space_group": "R-3m", "property": "relaxed structure and formation energy", "method": {"name": "r²SCAN+rVV10", "program": "dft"}, "notes": ["A learned potential took the relaxation's first steps, and DFT finished it. No distortion of lower symmetry was looked for, except any that an order of spins or orbitals brings, so the crystal may be unstable against one.", "The values with spin–orbit coupling rest on a further run, with no atom moved. All the others leave it out.", "The hull is built from a list of measured and predicted phases of these elements, in the same method. Most of those were relaxed by a learned potential and then loosely by DFT, which in a few left the potential's cell as it was.", "The states at the Fermi level are averaged over about 0.1 eV.", "A label such as La1 counts that element's sites, in the structure's order.", "The formation energy is relative to double hcp La, grey As, trigonal Te and orthorhombic S₈.", "Our list of phases has no other structure of this formula, so none was compared."], "structure": {"cell": {"a": 8.782, "c": 22.268}, "sites": [["La", "6c", 0, 0, 0.241], ["La", "18h", 0.1656, 0.8344, 0.5733], ["As", "9d", 0.5, 0, 0.5], ["Te", "3a", 0, 0, 0], ["Te", "9e", 0.5, 0, 0], ["S", "3b", 0, 0, 0.5]], "relaxed_in": "r²SCAN+rVV10", "before_relaxation": {"source": "a calculated one from the Alexandria database", "space_group": "R-3m", "cell": {"a": 8.812, "c": 22.329}, "sites": [["La", "6c", 0, 0, 0.241], ["La", "18h", 0.1654, 0.8346, 0.5733], ["As", "9d", 0.5, 0, 0.5], ["Te", "3a", 0, 0, 0], ["Te", "9e", 0.5, 0, 0], ["S", "3b", 0, 0, 0.5]]}}, "values": {"formation_energy_eV_per_atom": -1.965, "energy_above_hull_meV_per_atom": 4, "cohesive_energy_eV_per_atom": 5.47, "band_gap_eV": 0.0, "states_at_fermi_level_per_eV_per_atom": 0.4, "unenhanced_sommerfeld_coefficient_mJ_per_K2_per_mol_of_atoms": 0.95, "density_g_per_cm3": 6.29, "volume_Å3_per_atom": 30.99, "magnetic_order": "none", "formation_energy_with_spin_orbit_eV_per_atom": -1.963, "band_gap_with_spin_orbit_eV": 0.0, "states_at_fermi_level_with_spin_orbit_per_eV_per_atom": 0.4, "dimensions_of_bonding": 3, "is_polar": false, "nearest_neighbours_Å": {"La–S": 3.0, "La–As": 3.02, "La–Te": 3.26}, "neighbours": {"La1": "3 As at 3.03 Å and 3 Te at 3.26 Å [LaAs₃Te₃ octahedron, angles 85 to 93°]", "La2": "1 S at 3.00 Å, 2 As at 3.02 Å and 3 Te (2 at 3.27 and 1 at 3.29 Å) [LaSAs₂Te₃ octahedron, angles 84 to 94°]", "As": "6 La (4 at 3.02 and 2 at 3.03 Å)", "Te1": "6 La at 3.29 Å", "Te2": "6 La (2 at 3.26 and 4 at 3.27 Å)", "S": "6 La at 3.00 Å"}, "lowest_mixture_of_other_formulas": [{"formula": "La2AsTe", "space_group": "R-3m", "share_of_atoms": 0.5, "formation_energy_eV_per_atom": -1.906, "structure_is_from": "Alexandria"}, {"formula": "La3AsTe2", "space_group": "C2/m", "share_of_atoms": 0.375, "formation_energy_eV_per_atom": -1.887, "structure_is_from": "Alexandria"}, {"formula": "LaS", "space_group": "Fm-3m", "share_of_atoms": 0.125, "formation_energy_eV_per_atom": -2.466, "structure_is_from": "the Materials Project"}], "energy_above_that_mixture_meV_per_atom": 4}, "notes_on_the_results": {"notes": ["Through its 3 As and 3 Te, La1 shares edges with 12 La, and corners with 6 La (La–As/Te–La 180°). Through its 2 As, 3 Te and 1 S, La2 shares edges with 12 La, and corners with 6 La (La–S/As/Te–La 180°).", "The relaxed crystal is itself among the listed phases, one from Alexandria.", "No lower state came from starting with parallel or opposed spins."], "on_the_method": {"known_error": "On compounds with a large volume per atom in our tests, it missed measured formation enthalpies by 0.06 eV per atom and volumes by 1.7% on average. Its competing phases and elements may have used any of our builds. Put on one zero, their energies agreed within 0.13 meV per atom in nine of ten, but about one magnetic run in fifty ended in another state."}}, "run_times": {"relaxation_and_ground_state": ["The learned potential PET-MAD, first guess at the structure, which DFT may not use (16 atoms): 14 s on 4 vCPUs (AMD EPYC).", "r²SCAN+rVV10 single point, 2 runs (16 atoms): 14 s (4×4×4 k-mesh, light settings) and 30 s (25 k-points, spin-polarised) on 4 vCPUs (AMD EPYC).", "r²SCAN+rVV10 single point, 9 runs: from 13 s (16 atoms, 4×4×4 k-mesh, spin-polarised, light settings) to 21 s (16 atoms, 448 k-points) on 16 vCPUs (AMD EPYC), summing to 2.5 min.", "r²SCAN+rVV10 relaxation (16 atoms, 108 k-points, 4 steps): 15 s on 16 vCPUs (AMD EPYC).", "r²SCAN+rVV10 single point with band energies (16 atoms, 98 k-points, bands at 60 k-points): 22 s on 16 vCPUs (AMD EPYC).", "r²SCAN+rVV10 single point with density of states (16 atoms, 50 k-points, 400-point k-mesh for the density of states): 16 s on 16 vCPUs (AMD EPYC).", "r²SCAN+rVV10+SOC single point with density of states (16 atoms, 50 k-points, 400-point k-mesh for the density of states): 60 s on 16 vCPUs (AMD EPYC).", "Together these used 73 vCPU-minutes."]}}